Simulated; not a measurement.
{"formula": "Na4Np3VS8", "space_group": "R-3m", "property": "plasma frequency and Fermi velocity", "method": {"name": "r²SCAN", "program": "The DFT code and BoltzTraP2 26.3.1", "known_error": "In our tests on 28 metals, its plasma frequencies missed the measured ones by 13% in the median and were mostly too high, most of all in the magnets Fe and FeSn, at 1.7 and 2.6 times the measured."}, "notes": ["BoltzTraP2 interpolated the bands from 189 irreducible k-points. The sums over the Fermi surface are at 300 K, without spin–orbit coupling. The plasma frequency is Drude's, unscreened. All electrons are taken to have one mean free path λ, which isn't calculated. Correlations that make electrons heavier are left out.", "In reality an actinide's 5f bands are much changed by spin–orbit coupling and by correlation, which are left out, so these figures are only a rough guide wherever those bands reach the Fermi level.", "These are the figures of the magnetic order that is given, and can change much with that order.", "The remaining notes are on the crystal's structure and ground state.", "A partly filled 5f shell has several states in r²SCAN, and a calculation can end in one that is up to 0.1 eV per atom above the lowest, with another gap and another ranking of the magnetic orders.", "The ground state's moments on neptunium are the spins alone, without the orbital moments that spin–orbit coupling brings. The real moments on neptunium, and their order, may be quite different, or they may vanish.", "Without a U, r²SCAN can turn an insulating sulfide or selenide with moments into a metal, as r²SCAN did GaV₄S₈ in our tests, though most such metals had no gap in HSE06 either.", "r²SCAN can give a metal moments that are too large, or that the real one lacks, and can choose the wrong order."], "caution": "Some of these results are doubtful; see the notes after them.", "structure": {"cell": {"a": 7.895, "c": 19.971}, "sites": [["Na", "3a", 0, 0, 0], ["Na", "9e", 0.5, 0, 0], ["Np", "9d", 0.5, 0, 0.5], ["V", "3b", 0, 0, 0.5], ["S", "6c", 0, 0, 0.2453], ["S", "18h", 0.1607, 0.8393, 0.5751]], "relaxed_in": "r²SCAN", "starting_structure": "a calculated one from the Alexandria database"}, "values": {"plasma_frequency_eV": 1.06, "rms_fermi_velocity_1e5_m_per_s": 2.38, "resistivity_times_mean_free_path_1e-16_ohm_m2": 106, "lowest_plasma_frequency_eV": 0.09, "highest_plasma_frequency_eV": 1.3, "resistivity_times_mean_free_path_along_best_axis_1e-16_ohm_m2": 70.8, "resistivity_times_mean_free_path_along_worst_axis_1e-16_ohm_m2": null, "spin_polarisation_of_current_percent": 100}, "ground_state": {"method": "r²SCAN", "program": "dft", "energy_above_hull_meV_per_atom": 20, "magnetic_order": "ferrimagnetic", "kind_of_order_is_decided_in_this_method": false}, "notes_on_the_results": {"notes": ["The plasma frequency is 1.30 eV in the ab plane and 0.09 along c, with a root mean square of 1.06.", "The resistivity times λ is 70.8 × 10⁻¹⁶ Ω m² in the ab plane and 14000 along c, with a harmonic mean of 106. A product of over 999 isn't given as a value, since it is only rough, and the k-mesh's noise can make it far too low.", "The mean plasma frequency is 1.06 eV for the majority spin and 0.01 eV for the minority spin, which add in squares. In these sums the two spins have 0.17 and 0.00 states per eV and atom. With one relaxation time, the current's spin polarisation is 100%, in favour of the majority spin.", "A plasma frequency under 0.2 eV may be mostly the k-mesh's noise.", "The remaining notes are on the crystal's structure and ground state.", "The magnetic order is undecided, since the lowest states are too close to rank with confidence.", "The ground state's Fermi level lies about 0.3 eV below a gap of about 0.5 eV, with 1 hole between them for every 16 atoms. r²SCAN puts the filled 5f levels of neptunium too high and the empty ones too low, which can close a gap, and then makes its magnetic order unreliable."]}, "run_times": {"this_property": ["r²SCAN single point with band energies, 5 runs (16 atoms, 784 k-points, spin-polarised): from 70 s (bands at 189 k-points) to 4.4 min (bands at 320 k-points) on 16 vCPUs, summing to 16 min.", "BoltzTraP2, band interpolation and Boltzmann transport, 3 runs (16 atoms, 9 bands): from 3 s (32 irreducible k-points) to 3 s (189 irreducible k-points) on 4 vCPUs (Intel Xeon), summing to 9 s.", "Together these used 4.2 vCPU-hours."]}}